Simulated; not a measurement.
{"series": "Ions by the loss of X from RhX2, in the gas", "what_changes": "the ligand X", "about": "These values are gathered from the members' own records, and the series may have further members that aren't given here. A pair of members is compared in the methods that have both. The methods disagree on it if two put it in opposite orders, each by more than any stated margin, and it's otherwise too close to tell if one is within that margin. Signs are counted likewise. A percentage is null where the mean size is within the margin. Agreement between methods doesn't show that they're right.", "quantities": [{"quantity": "the threshold at 0 K of dissociative attachment, with the electron on what is lost, in eV", "methods_and_checks": ["A threshold is the least energy that an electron has to bring for the parts at rest, with no barrier or resonance calculated, and a negative one means that the step gives out energy. Single points in PySCF, in a triple-zeta basis with diffuse functions (quadruple zeta for CCSD(T)), on ωB97X-D3(BJ) structures, with a shared spin–orbit shift and, unless the value is vertical, zero-point energy. A member may never have been made. Each ion has the lowest form that any start reached. Other isomers weren't searched for, and may lie lower. Thresholds of attachment aren't checked against measurements."], "members": [{"member": "e⁻ + RhCp2 → RhCp + Cp⁻ (X = Cp)", "ωB97M-V": 1.9, "PBE0-D3(BJ)": 1.98, "r²SCAN-D4": 2.16, "B2GP-PLYP-D3(BJ)": 2.3}, {"member": "e⁻ + Rh(MeCp)2 → Rh(MeCp) + MeCp⁻ (X = MeCp, methylcyclopentadienyl)", "ωB97M-V": 2.12, "PBE0-D3(BJ)": 2.2, "r²SCAN-D4": 2.35, "B2GP-PLYP-D3(BJ)": 2.56}, {"member": "e⁻ + Rh(EtCp)2 → Rh(EtCp) + EtCp⁻ (X = EtCp, ethylcyclopentadienyl)", "ωB97M-V": 2.11, "PBE0-D3(BJ)": 2.17, "r²SCAN-D4": 2.3, "B2GP-PLYP-D3(BJ)": 2.53}, {"member": "e⁻ + Rh(allyl)2 → Rh(allyl) + allyl⁻ (X = allyl, allyl)", "ωB97M-V": 2.01, "PBE0-D3(BJ)": 2.14, "r²SCAN-D4": 2.3, "B2GP-PLYP-D3(BJ)": 2.09, "CCSD(T)": 2.17}, {"member": "e⁻ + RhMe2 → RhMe + CH3⁻ (X = Me)", "note": "The singlet of RhMe lies too close to its triplet to be sure of its spin.", "ωB97M-V": 2.27, "PBE0-D3(BJ)": 2.39, "r²SCAN-D4": 2.49, "B2GP-PLYP-D3(BJ)": 2.43, "CCSD(T)": 2.36}, {"member": "e⁻ + RhF2 → RhF + F⁻ (X = F)", "note": "In r²SCAN-D4, RhF slid away from the electronic state that it started in.", "ωB97M-V": 0.98, "PBE0-D3(BJ)": 1.18, "r²SCAN-D4": 1.33, "B2GP-PLYP-D3(BJ)": 1.01, "CCSD(T)": 1.14}, {"member": "e⁻ + RhCl2 → RhCl + Cl⁻ (X = Cl)", "ωB97M-V": -0.52, "PBE0-D3(BJ)": -0.3, "r²SCAN-D4": -0.09, "B2GP-PLYP-D3(BJ)": -0.52, "CCSD(T)": -0.34}, {"member": "e⁻ + RhBr2 → RhBr + Br⁻ (X = Br)", "ωB97M-V": -0.85, "PBE0-D3(BJ)": -0.59, "r²SCAN-D4": -0.38, "B2GP-PLYP-D3(BJ)": -0.81, "CCSD(T)": -0.69}, {"member": "e⁻ + RhI2 → RhI + I⁻ (X = I)", "note": "The methods disagree on the spin of RhI2: the doublet is lower in B2GP-PLYP-D3(BJ), by up to 0.07 eV. The relaxed RhI2 is taken as the quartet in every method.", "ωB97M-V": -1.18, "PBE0-D3(BJ)": -0.86, "r²SCAN-D4": -0.62, "B2GP-PLYP-D3(BJ)": -1.07, "CCSD(T)": -0.95}, {"member": "e⁻ + Rh(NH2)2 → Rh(NH2) + NH2⁻ (X = NH2, amido)", "ωB97M-V": 2.09, "PBE0-D3(BJ)": 2.29, "r²SCAN-D4": 2.37, "B2GP-PLYP-D3(BJ)": 2.29, "CCSD(T)": 2.28}, {"member": "e⁻ + Rh(NMe2)2 → Rh(NMe2) + NMe2⁻ (X = NMe2, dimethylamido)", "note": "ωB97M-V is 0.43 eV from CCSD(T) for this value, so the main value is unsure.", "ωB97M-V": 2.03, "PBE0-D3(BJ)": 2.2, "r²SCAN-D4": 2.34, "B2GP-PLYP-D3(BJ)": 2.43, "CCSD(T)": 2.47}, {"member": "e⁻ + Rh(OH)2 → Rh(OH) + OH⁻ (X = OH, hydroxo)", "ωB97M-V": 1.52, "PBE0-D3(BJ)": 1.73, "r²SCAN-D4": 1.81, "B2GP-PLYP-D3(BJ)": 1.56, "CCSD(T)": 1.61}, {"member": "e⁻ + Rh(OMe)2 → Rh(OMe) + OCH3⁻ (X = OMe, methoxo)", "note": "Rh(OMe)2 has 2 further Rh–C contacts at a bonding distance (2.25 Å) and 2 further Rh–H contacts at a bonding distance (1.78 Å).", "ωB97M-V": 1.44, "PBE0-D3(BJ)": 1.61, "r²SCAN-D4": 1.86, "B2GP-PLYP-D3(BJ)": 1.57, "CCSD(T)": 1.76}, {"member": "e⁻ + Rh(O2CH)2 → Rh(O2CH) + O2CH⁻ (X = O2CH, formato)", "ωB97M-V": 0.45, "PBE0-D3(BJ)": 0.5, "r²SCAN-D4": 0.75, "B2GP-PLYP-D3(BJ)": 0.41, "CCSD(T)": 0.65}, {"member": "e⁻ + Rh(OAc)2 → Rh(OAc) + OAc⁻ (X = OAc, acetato)", "ωB97M-V": 0.82, "PBE0-D3(BJ)": 0.9, "r²SCAN-D4": 1.15, "B2GP-PLYP-D3(BJ)": 0.8}, {"member": "e⁻ + Rh(acac)2 → Rh(acac) + acac⁻ (X = acac, acetylacetonato)", "note": "The methods disagree on the spin of Rh(acac): the triplet is lower in B2GP-PLYP-D3(BJ), by up to 0.03 eV. The relaxed Rh(acac) is taken as the singlet in every method. In ωB97M-V, Rh(acac) is a mixture of spins (⟨S²⟩ is 0.41, against 0.00 for a pure singlet), and no energy is corrected for that.", "ωB97M-V": 1.23, "PBE0-D3(BJ)": 1.34, "r²SCAN-D4": 1.53, "B2GP-PLYP-D3(BJ)": 1.38}, {"member": "e⁻ + Rh(Me-amd)2 → Rh(Me-amd) + Me-amd⁻ (X = Me-amd, N,N'-dimethylacetamidinato)", "note": "The triplet of Rh(Me-amd) lies too close to its singlet to be sure of its spin. In the reference determinant of B2GP-PLYP-D3(BJ), Rh(Me-amd) is a mixture of spins (⟨S²⟩ is 0.60, against 0.00 for a pure singlet), which makes B2GP-PLYP-D3(BJ) less sure.", "ωB97M-V": 2.18, "PBE0-D3(BJ)": 2.41, "r²SCAN-D4": 2.55, "B2GP-PLYP-D3(BJ)": 2.44}, {"member": "e⁻ + Rh(dmae)2 → Rh(dmae) + dmae⁻ (X = dmae, 2-dimethylaminoethoxo)", "note": "The triplet of Rh(dmae) lies too close to its singlet to be sure of its spin. In ωB97M-V, Rh(dmae) is a mixture of spins (⟨S²⟩ is 0.29, against 0.00 for a pure singlet), and no energy is corrected for that.", "ωB97M-V": 3.06, "PBE0-D3(BJ)": 3.1, "r²SCAN-D4": 3.31, "B2GP-PLYP-D3(BJ)": 3.3}], "agreement": {"margin": 0.05, "all methods": {"on_each_member's_sign": {"agree": 18, "disagree": 0}, "on_each_pair's_order": {"agree": 134, "disagree": 11, "too_close_to_tell": 8}}, "PBE0-D3(BJ) against ωB97M-V": {"on_each_member's_sign": {"agree": 18, "disagree": 0}, "on_each_pair's_order": {"agree": 145, "disagree": 0, "too_close_to_tell": 8}, "mean_difference": 0.152, "mean_absolute_difference_as_percent_of_the_mean_size": 9.5, "mean_absolute_difference_in_changes_between_members_as_percent_of_their_mean_size": 7.2}, "r²SCAN-D4 against ωB97M-V": {"on_each_member's_sign": {"agree": 18, "disagree": 0}, "on_each_pair's_order": {"agree": 142, "disagree": 1, "too_close_to_tell": 10}, "mean_difference": 0.325, "mean_absolute_difference_as_percent_of_the_mean_size": 20.3, "mean_absolute_difference_in_changes_between_members_as_percent_of_their_mean_size": 8.2}, "B2GP-PLYP-D3(BJ) against ωB97M-V": {"on_each_member's_sign": {"agree": 18, "disagree": 0}, "on_each_pair's_order": {"agree": 138, "disagree": 6, "too_close_to_tell": 9}, "mean_difference": 0.169, "mean_absolute_difference_as_percent_of_the_mean_size": 11.0, "mean_absolute_difference_in_changes_between_members_as_percent_of_their_mean_size": 14.2}, "CCSD(T) against ωB97M-V": {"on_each_member's_sign": {"agree": 11, "disagree": 0}, "on_each_pair's_order": {"agree": 51, "disagree": 3, "too_close_to_tell": 1}, "mean_difference": 0.202, "mean_absolute_difference_as_percent_of_the_mean_size": 14.5, "mean_absolute_difference_in_changes_between_members_as_percent_of_their_mean_size": 7.4}}}, {"quantity": "the threshold at 0 K of dissociative ionisation, in eV", "methods_and_checks": ["A threshold is the least energy that an electron has to bring for the parts at rest, with no barrier or resonance calculated, and a negative one means that the step gives out energy. Single points in PySCF, in a triple-zeta basis with diffuse functions (quadruple zeta for CCSD(T)), on ωB97X-D3(BJ) structures, with a shared spin–orbit shift and, unless the value is vertical, zero-point energy. A member may never have been made. Each ion has the lowest form that any start reached. Other isomers weren't searched for, and may lie lower. The check that follows covers only the members that are marked as within it. On 16 measured thresholds of dissociative ionisation (of halomethanes, three hydrides and three carbonyls), ωB97M-V is off by a mean of 0.25 eV (2.1%), which passes the limit of 3% that was set beforehand, as do its trends."], "members": [{"member": "e⁻ + RhCp2 → RhCp⁺ + Cp + 2 e⁻ (X = Cp)", "ωB97M-V": 10.24, "PBE0-D3(BJ)": 10.26, "r²SCAN-D4": 10.33, "B2GP-PLYP-D3(BJ)": 10.56}, {"member": "e⁻ + Rh(MeCp)2 → Rh(MeCp)⁺ + MeCp + 2 e⁻ (X = MeCp, methylcyclopentadienyl)", "ωB97M-V": 10.03, "PBE0-D3(BJ)": 10.0, "r²SCAN-D4": 10.04, "B2GP-PLYP-D3(BJ)": 10.37}, {"member": "e⁻ + Rh(EtCp)2 → Rh(EtCp)⁺ + EtCp + 2 e⁻ (X = EtCp, ethylcyclopentadienyl)", "ωB97M-V": 10.06, "PBE0-D3(BJ)": 10.02, "r²SCAN-D4": 10.04, "B2GP-PLYP-D3(BJ)": 10.39}, {"member": "e⁻ + Rh(allyl)2 → Rh(allyl)⁺ + allyl + 2 e⁻ (X = allyl, allyl)", "note": "ωB97M-V is 0.35 eV from CCSD(T) for this value, so the main value is unsure.", "ωB97M-V": 9.33, "PBE0-D3(BJ)": 9.4, "r²SCAN-D4": 9.57, "B2GP-PLYP-D3(BJ)": 9.68, "CCSD(T)": 9.68}, {"member": "e⁻ + RhMe2 → RhMe⁺ + CH3 + 2 e⁻ (X = Me)", "note": "In the reference determinant of CCSD(T), RhMe⁺ is a mixture of spins (⟨S²⟩ is 0.96, against 0.75 for a pure doublet), which makes CCSD(T) and B2GP-PLYP-D3(BJ) less sure.", "ωB97M-V": 10.0, "PBE0-D3(BJ)": 10.21, "r²SCAN-D4": 10.34, "B2GP-PLYP-D3(BJ)": 10.39, "CCSD(T)": 10.28}, {"member": "e⁻ + RhF2 → RhF⁺ + F + 2 e⁻ (X = F)", "ωB97M-V": 13.48, "PBE0-D3(BJ)": 13.46, "r²SCAN-D4": 13.62, "B2GP-PLYP-D3(BJ)": 13.53, "CCSD(T)": 13.59}, {"member": "e⁻ + RhCl2 → RhCl⁺ + Cl + 2 e⁻ (X = Cl)", "ωB97M-V": 12.08, "PBE0-D3(BJ)": 12.13, "r²SCAN-D4": 12.25, "B2GP-PLYP-D3(BJ)": 12.03, "CCSD(T)": 12.13}, {"member": "e⁻ + RhBr2 → RhBr⁺ + Br + 2 e⁻ (X = Br)", "note": "The spin–orbit shift, which is only rough for a transition metal's ions, is 0.31 eV for this value.", "ωB97M-V": 11.16, "PBE0-D3(BJ)": 11.32, "r²SCAN-D4": 11.49, "B2GP-PLYP-D3(BJ)": 11.16, "CCSD(T)": 11.29}, {"member": "e⁻ + RhI2 → RhI⁺ + I + 2 e⁻ (X = I)", "note": "The methods disagree on the spin of RhI2: the doublet is lower in B2GP-PLYP-D3(BJ), by up to 0.07 eV. The relaxed RhI2 is taken as the quartet in every method. The spin–orbit shift, which is only rough for a transition metal's ions, is 0.44 eV for this value. Its own record has more doubts.", "ωB97M-V": 10.03, "PBE0-D3(BJ)": 10.33, "r²SCAN-D4": 10.5, "B2GP-PLYP-D3(BJ)": 10.14, "CCSD(T)": 10.24}, {"member": "e⁻ + Rh(NH2)2 → Rh(NH2)⁺ + NH2 + 2 e⁻ (X = NH2, amido)", "ωB97M-V": 10.28, "PBE0-D3(BJ)": 10.24, "r²SCAN-D4": 10.33, "B2GP-PLYP-D3(BJ)": 10.43, "CCSD(T)": 10.52}, {"member": "e⁻ + Rh(NMe2)2 → Rh(NMe2)⁺ + NMe2 + 2 e⁻ (X = NMe2, dimethylamido)", "note": "ωB97M-V is 0.56 eV from CCSD(T) for this value, so the main value is unsure. CCSD(T) is unsure, since its triples move it by 0.74 eV for this value. Its own record has more doubts.", "ωB97M-V": 9.24, "PBE0-D3(BJ)": 9.27, "r²SCAN-D4": 9.45, "B2GP-PLYP-D3(BJ)": 9.66, "CCSD(T)": 9.8}, {"member": "e⁻ + Rh(OH)2 → Rh(OH)⁺ + OH + 2 e⁻ (X = OH, hydroxo)", "note": "The doublet of Rh(OH)⁺ lies too close to its quartet to be sure of its spin.", "ωB97M-V": 11.64, "PBE0-D3(BJ)": 11.59, "r²SCAN-D4": 11.65, "B2GP-PLYP-D3(BJ)": 11.69, "CCSD(T)": 11.76}, {"member": "e⁻ + Rh(OMe)2 → Rh(OMe)⁺ (rearranged) + OCH3 + 2 e⁻ (X = OMe, methoxo)", "note": "Rh(OMe)2 has 2 further Rh–C contacts at a bonding distance (2.25 Å) and 2 further Rh–H contacts at a bonding distance (1.78 Å). Rh(OMe)⁺ has 1 stretched or broken C–H bond (2.99 Å) and 1 new Rh–H contact at a bonding distance (1.50 Å). So this value isn't comparable with an intact ion's.", "ωB97M-V": 9.91, "PBE0-D3(BJ)": 10.12, "r²SCAN-D4": 10.38, "B2GP-PLYP-D3(BJ)": 10.08, "CCSD(T)": 10.25}, {"member": "e⁻ + Rh(O2CH)2 → Rh(O2CH)⁺ + O2CH + 2 e⁻ (X = O2CH, formato)", "ωB97M-V": 12.32, "PBE0-D3(BJ)": 12.18, "r²SCAN-D4": 12.19, "B2GP-PLYP-D3(BJ)": 12.45, "CCSD(T)": 12.52}, {"member": "e⁻ + Rh(OAc)2 → Rh(OAc)⁺ + OAc + 2 e⁻ (X = OAc, acetato)", "ωB97M-V": 11.94, "PBE0-D3(BJ)": 11.75, "r²SCAN-D4": 11.72, "B2GP-PLYP-D3(BJ)": 11.89}, {"member": "e⁻ + Rh(acac)2 → Rh(acac)⁺ + acac + 2 e⁻ (X = acac, acetylacetonato)", "ωB97M-V": 10.92, "PBE0-D3(BJ)": 10.85, "r²SCAN-D4": 10.96, "B2GP-PLYP-D3(BJ)": 11.07}, {"member": "e⁻ + Rh(Me-amd)2 → Rh(Me-amd)⁺ + Me-amd + 2 e⁻ (X = Me-amd, N,N'-dimethylacetamidinato)", "ωB97M-V": 10.15, "PBE0-D3(BJ)": 10.12, "r²SCAN-D4": 10.16, "B2GP-PLYP-D3(BJ)": 10.44}, {"member": "e⁻ + Rh(dmae)2 → Rh(dmae)⁺ + dmae + 2 e⁻ (X = dmae, 2-dimethylaminoethoxo)", "ωB97M-V": 11.09, "PBE0-D3(BJ)": 10.81, "r²SCAN-D4": 10.83, "B2GP-PLYP-D3(BJ)": 11.29}], "agreement": {"margin": 0.05, "all methods": {"on_each_member's_sign": {"agree": 18, "disagree": 0}, "on_each_pair's_order": {"agree": 126, "disagree": 15, "too_close_to_tell": 12}}, "PBE0-D3(BJ) against ωB97M-V": {"on_each_member's_sign": {"agree": 18, "disagree": 0}, "on_each_pair's_order": {"agree": 135, "disagree": 7, "too_close_to_tell": 11}, "mean_difference": 0.00889, "mean_absolute_difference_as_percent_of_the_mean_size": 1.0, "mean_absolute_difference_in_changes_between_members_as_percent_of_their_mean_size": 12.8}, "r²SCAN-D4 against ωB97M-V": {"on_each_member's_sign": {"agree": 18, "disagree": 0}, "on_each_pair's_order": {"agree": 132, "disagree": 10, "too_close_to_tell": 11}, "mean_difference": 0.108, "mean_absolute_difference_as_percent_of_the_mean_size": 1.7, "mean_absolute_difference_in_changes_between_members_as_percent_of_their_mean_size": 19.0}, "B2GP-PLYP-D3(BJ) against ωB97M-V": {"on_each_member's_sign": {"agree": 18, "disagree": 0}, "on_each_pair's_order": {"agree": 139, "disagree": 1, "too_close_to_tell": 13}, "mean_difference": 0.186, "mean_absolute_difference_as_percent_of_the_mean_size": 1.8, "mean_absolute_difference_in_changes_between_members_as_percent_of_their_mean_size": 13.9}, "CCSD(T) against ωB97M-V": {"on_each_member's_sign": {"agree": 11, "disagree": 0}, "on_each_pair's_order": {"agree": 51, "disagree": 1, "too_close_to_tell": 3}, "mean_difference": 0.235, "mean_absolute_difference_as_percent_of_the_mean_size": 2.2, "mean_absolute_difference_in_changes_between_members_as_percent_of_their_mean_size": 10.2}}}, {"quantity": "the threshold at 0 K of dissociative attachment, with the electron on what remains, in eV", "methods_and_checks": ["A threshold is the least energy that an electron has to bring for the parts at rest, with no barrier or resonance calculated, and a negative one means that the step gives out energy. Single points in PySCF, in a triple-zeta basis with diffuse functions (quadruple zeta for CCSD(T)), on ωB97X-D3(BJ) structures, with a shared spin–orbit shift and, unless the value is vertical, zero-point energy. A member may never have been made. Each ion has the lowest form that any start reached. Other isomers weren't searched for, and may lie lower. Thresholds of attachment aren't checked against measurements."], "members": [{"member": "e⁻ + RhCp2 → RhCp⁻ + Cp (X = Cp)", "ωB97M-V": 3.17, "PBE0-D3(BJ)": 3.09, "r²SCAN-D4": 3.06, "B2GP-PLYP-D3(BJ)": 3.51}, {"member": "e⁻ + Rh(MeCp)2 → Rh(MeCp)⁻ + MeCp (X = MeCp, methylcyclopentadienyl)", "ωB97M-V": 3.22, "PBE0-D3(BJ)": 3.12, "r²SCAN-D4": 3.08, "B2GP-PLYP-D3(BJ)": 3.6}, {"member": "e⁻ + Rh(EtCp)2 → Rh(EtCp)⁻ + EtCp (X = EtCp, ethylcyclopentadienyl)", "ωB97M-V": 3.26, "PBE0-D3(BJ)": 3.14, "r²SCAN-D4": 3.09, "B2GP-PLYP-D3(BJ)": 3.63}, {"member": "e⁻ + Rh(allyl)2 → Rh(allyl)⁻ + allyl (X = allyl, allyl)", "ωB97M-V": 2.4, "PBE0-D3(BJ)": 2.26, "r²SCAN-D4": 2.27, "B2GP-PLYP-D3(BJ)": 2.32, "CCSD(T)": 2.32}, {"member": "e⁻ + RhMe2 → RhMe⁻ + CH3 (X = Me)", "note": "In the reference determinant of CCSD(T), RhMe⁻ is a mixture of spins (⟨S²⟩ is 1.18, against 0.75 for a pure doublet), which makes CCSD(T) and B2GP-PLYP-D3(BJ) less sure.", "ωB97M-V": 1.52, "PBE0-D3(BJ)": 1.52, "r²SCAN-D4": 1.42, "B2GP-PLYP-D3(BJ)": 1.71, "CCSD(T)": 1.45}, {"member": "e⁻ + RhF2 → RhF⁻ + F (X = F)", "note": "The methods disagree on the spin of RhF⁻: the doublet is lower in ωB97M-V, by up to 0.05 eV. The relaxed RhF⁻ is taken as the quartet in every method. In r²SCAN-D4, RhF⁻ slid away from the electronic state that it started in.", "ωB97M-V": 3.23, "PBE0-D3(BJ)": 3.12, "r²SCAN-D4": 3.19, "B2GP-PLYP-D3(BJ)": 3.1, "CCSD(T)": 3.14}, {"member": "e⁻ + RhCl2 → RhCl⁻ + Cl (X = Cl)", "note": "In ωB97M-V, RhCl⁻ is a mixture of spins (⟨S²⟩ is 1.00, against 0.75 for a pure doublet), and no energy is corrected for that.", "ωB97M-V": 1.55, "PBE0-D3(BJ)": 1.73, "r²SCAN-D4": 1.83, "B2GP-PLYP-D3(BJ)": 1.58, "CCSD(T)": 1.6}, {"member": "e⁻ + RhBr2 → RhBr⁻ + Br (X = Br)", "note": "In the reference determinant of CCSD(T), RhBr⁻ is a mixture of spins (⟨S²⟩ is 1.49, against 0.75 for a pure doublet), which makes CCSD(T) less sure.", "ωB97M-V": 0.79, "PBE0-D3(BJ)": 1.12, "r²SCAN-D4": 1.27, "B2GP-PLYP-D3(BJ)": 0.75, "CCSD(T)": 0.93}, {"member": "e⁻ + RhI2 → RhI⁻ + I (X = I)", "note": "The methods disagree on the spin of RhI2: the doublet is lower in B2GP-PLYP-D3(BJ), by up to 0.07 eV. The relaxed RhI2 is taken as the quartet in every method. In the reference determinant of CCSD(T), RhI⁻ is a mixture of spins (⟨S²⟩ is 1.34, against 0.75 for a pure doublet), which makes CCSD(T) less sure.", "ωB97M-V": 0.08, "PBE0-D3(BJ)": 0.54, "r²SCAN-D4": 0.71, "B2GP-PLYP-D3(BJ)": 0.17, "CCSD(T)": 0.31}, {"member": "e⁻ + Rh(NH2)2 → Rh(NH2)⁻ + NH2 (X = NH2, amido)", "note": "In ωB97M-V, Rh(NH2)⁻ is a mixture of spins (⟨S²⟩ is 0.96, against 0.75 for a pure doublet), and no energy is corrected for that.", "ωB97M-V": 2.08, "PBE0-D3(BJ)": 2.09, "r²SCAN-D4": 2.04, "B2GP-PLYP-D3(BJ)": 2.25, "CCSD(T)": 2.08}, {"member": "e⁻ + Rh(NMe2)2 → Rh(NMe2)⁻ + NMe2 (X = NMe2, dimethylamido)", "note": "In ωB97M-V, Rh(NMe2)⁻ is a mixture of spins (⟨S²⟩ is 1.12, against 0.75 for a pure doublet), and no energy is corrected for that.", "ωB97M-V": 1.89, "PBE0-D3(BJ)": 1.95, "r²SCAN-D4": 1.97, "B2GP-PLYP-D3(BJ)": 2.31, "CCSD(T)": 2.16}, {"member": "e⁻ + Rh(OH)2 → Rh(OH)⁻ + OH (X = OH, hydroxo)", "note": "The methods disagree on the spin of Rh(OH)⁻: the quartet is lower in B2GP-PLYP-D3(BJ), by up to 0.02 eV. The relaxed Rh(OH)⁻ is taken as the doublet in every method. In ωB97M-V, Rh(OH)⁻ is a mixture of spins (⟨S²⟩ is 1.22, against 0.75 for a pure doublet), and no energy is corrected for that.", "ωB97M-V": 2.29, "PBE0-D3(BJ)": 2.31, "r²SCAN-D4": 2.3, "B2GP-PLYP-D3(BJ)": 2.34, "CCSD(T)": 2.27}, {"member": "e⁻ + Rh(OMe)2 → Rh(OMe)⁻ + OCH3 (X = OMe, methoxo)", "note": "Rh(OMe)2 has 2 further Rh–C contacts at a bonding distance (2.25 Å) and 2 further Rh–H contacts at a bonding distance (1.78 Å). The methods disagree on the spin of Rh(OMe)⁻: the quartet is lower in B2GP-PLYP-D3(BJ), by up to 0.04 eV. The relaxed Rh(OMe)⁻ is taken as the doublet in every method. In ωB97M-V, Rh(OMe)⁻ is a mixture of spins (⟨S²⟩ is 1.31, against 0.75 for a pure doublet), and no energy is corrected for that.", "ωB97M-V": 1.95, "PBE0-D3(BJ)": 1.98, "r²SCAN-D4": 2.13, "B2GP-PLYP-D3(BJ)": 2.1, "CCSD(T)": 2.18}, {"member": "e⁻ + Rh(O2CH)2 → Rh(O2CH)⁻ + O2CH (X = O2CH, formato)", "note": "The doublet of Rh(O2CH)⁻ lies too close to its quartet to be sure of its spin.", "ωB97M-V": 3.04, "PBE0-D3(BJ)": 2.75, "r²SCAN-D4": 2.78, "B2GP-PLYP-D3(BJ)": 2.95, "CCSD(T)": 3.13}, {"member": "e⁻ + Rh(OAc)2 → Rh(OAc)⁻ + OAc (X = OAc, acetato)", "note": "The doublet of Rh(OAc)⁻ lies too close to its quartet to be sure of its spin.", "ωB97M-V": 3.24, "PBE0-D3(BJ)": 2.94, "r²SCAN-D4": 2.95, "B2GP-PLYP-D3(BJ)": 2.99}, {"member": "e⁻ + Rh(acac)2 → Rh(acac)⁻ + acac (X = acac, acetylacetonato)", "note": "The methods disagree on the spin of Rh(acac)⁻: the quartet is lower in B2GP-PLYP-D3(BJ), by up to 0.12 eV. The relaxed Rh(acac)⁻ is taken as the doublet in every method. In ωB97M-V, Rh(acac)⁻ is a mixture of spins (⟨S²⟩ is 1.20, against 0.75 for a pure doublet), and no energy is corrected for that.", "ωB97M-V": 3.4, "PBE0-D3(BJ)": 3.4, "r²SCAN-D4": 3.48, "B2GP-PLYP-D3(BJ)": 3.67}, {"member": "e⁻ + Rh(Me-amd)2 → Rh(Me-amd)⁻ + Me-amd (X = Me-amd, N,N'-dimethylacetamidinato)", "note": "The methods disagree on the spin of Rh(Me-amd)⁻: the doublet is lower in ωB97M-V, by up to 0.03 eV. The relaxed Rh(Me-amd)⁻ is taken as the quartet in every method.", "ωB97M-V": 3.6, "PBE0-D3(BJ)": 3.55, "r²SCAN-D4": 3.61, "B2GP-PLYP-D3(BJ)": 3.84}, {"member": "e⁻ + Rh(dmae)2 → Rh(dmae)⁻ + dmae (X = dmae, 2-dimethylaminoethoxo)", "note": "The doublet of Rh(dmae)⁻ lies too close to its quartet to be sure of its spin.", "ωB97M-V": 4.47, "PBE0-D3(BJ)": 4.16, "r²SCAN-D4": 4.21, "B2GP-PLYP-D3(BJ)": 4.66}], "agreement": {"margin": 0.05, "all methods": {"on_each_member's_sign": {"agree": 18, "disagree": 0}, "on_each_pair's_order": {"agree": 133, "disagree": 8, "too_close_to_tell": 12}}, "PBE0-D3(BJ) against ωB97M-V": {"on_each_member's_sign": {"agree": 18, "disagree": 0}, "on_each_pair's_order": {"agree": 140, "disagree": 1, "too_close_to_tell": 12}, "mean_difference": -0.0228, "mean_absolute_difference_as_percent_of_the_mean_size": 5.7, "mean_absolute_difference_in_changes_between_members_as_percent_of_their_mean_size": 17.9}, "r²SCAN-D4 against ωB97M-V": {"on_each_member's_sign": {"agree": 18, "disagree": 0}, "on_each_pair's_order": {"agree": 141, "disagree": 2, "too_close_to_tell": 10}, "mean_difference": 0.0117, "mean_absolute_difference_as_percent_of_the_mean_size": 7.3, "mean_absolute_difference_in_changes_between_members_as_percent_of_their_mean_size": 22.1}, "B2GP-PLYP-D3(BJ) against ωB97M-V": {"on_each_member's_sign": {"agree": 18, "disagree": 0}, "on_each_pair's_order": {"agree": 136, "disagree": 4, "too_close_to_tell": 13}, "mean_difference": 0.128, "mean_absolute_difference_as_percent_of_the_mean_size": 7.7, "mean_absolute_difference_in_changes_between_members_as_percent_of_their_mean_size": 18.4}, "CCSD(T) against ωB97M-V": {"on_each_member's_sign": {"agree": 11, "disagree": 0}, "on_each_pair's_order": {"agree": 49, "disagree": 2, "too_close_to_tell": 4}, "mean_difference": 0.0682, "mean_absolute_difference_as_percent_of_the_mean_size": 6.1, "mean_absolute_difference_in_changes_between_members_as_percent_of_their_mean_size": 15.0}}}]}